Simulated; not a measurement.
{"formula": "Li4Fe2Ti3V3O16", "space_group": "P1", "property": "electric field gradients and quadrupole couplings", "method": {"name": "r²SCAN+U (U = 2.5 eV on Fe, 1.4 eV on Ti and 1 eV on V)", "program": "dft", "known_error": "In our tests on 74 crystals, none a known magnet or with a U, 83 quadrupole couplings lay typically 10% from the measured ones, but small ones can be far off, and in four salts with nearly degenerate d orbitals Fe's Mössbauer splittings were mostly 1.6 to 3 times too large."}, "notes": ["The gradients are for atoms at rest. Vzz is the tensor's principal value of largest size. A coupling is the size of eQVzz/h, for the isotope's tabulated quadrupole moment Q (Stone, IAEA, INDC(NDS)-0833, 2021). A site's number counts its element's sites in the structure's order.", "The gradients are those of the magnetic state, whose order, uneven filling of the orbitals or slight distortion can give a site a gradient or an asymmetry that the structure's symmetry forbids. Where it makes a site's atoms differ, the largest is given. An NQR line leaves out the hyperfine field of that order, which would split it.", "The remaining notes are on the crystal's structure and ground state.", "In our tests on oxides, the gap in r²SCAN with a U missed measured ones by 0.5 eV on average, and was about as often too wide as too narrow.", "r²SCAN+U can choose the wrong magnetic order, or give one to a crystal that really has none."], "caution": "Some of these results are doubtful; see the notes after them.", "values": {"sites": {"Li1": {"Vzz_1e21_V_per_m2": -0.084, "asymmetry": 0.42, "isotope": "7Li", "quadrupole_coupling_size_MHz": 0.081, "highest_NQR_line_MHz": 0.042}, "Li2": {"Vzz_1e21_V_per_m2": -0.06, "asymmetry": 0.11, "isotope": "7Li", "quadrupole_coupling_size_MHz": 0.058, "highest_NQR_line_MHz": 0.029}, "Li3": {"Vzz_1e21_V_per_m2": 0.028, "asymmetry": 0.41, "isotope": "7Li", "quadrupole_coupling_size_MHz": 0.027, "highest_NQR_line_MHz": 0.014}, "Li4": {"Vzz_1e21_V_per_m2": 0.055, "asymmetry": 0.08, "isotope": "7Li", "quadrupole_coupling_size_MHz": 0.053, "highest_NQR_line_MHz": 0.027}, "Fe1": {"Vzz_1e21_V_per_m2": 2.5, "asymmetry": 0.47}, "Fe2": {"Vzz_1e21_V_per_m2": 1.76, "asymmetry": 0.84}, "Ti1": {"Vzz_1e21_V_per_m2": -3.35, "asymmetry": 0.25, "isotope": "49Ti", "quadrupole_coupling_size_MHz": 20.0, "highest_NQR_line_MHz": 4.26}, "Ti2": {"Vzz_1e21_V_per_m2": -2.28, "asymmetry": 0.24, "isotope": "49Ti", "quadrupole_coupling_size_MHz": 13.6, "highest_NQR_line_MHz": 2.9}, "Ti3": {"Vzz_1e21_V_per_m2": -2.23, "asymmetry": 0.28, "isotope": "49Ti", "quadrupole_coupling_size_MHz": 13.3, "highest_NQR_line_MHz": 2.83}, "V1": {"Vzz_1e21_V_per_m2": 7.91, "asymmetry": 0.49, "Vzz_axis": "at 25° to its shortest bond (to O)", "isotope": "51V", "quadrupole_coupling_size_MHz": 9.94, "highest_NQR_line_MHz": 2.08}, "V2": {"Vzz_1e21_V_per_m2": -7.01, "asymmetry": 0.87, "Vzz_axis": "at 78° to its shortest bond (to O)", "isotope": "51V", "quadrupole_coupling_size_MHz": 8.82, "highest_NQR_line_MHz": 1.73}, "V3": {"Vzz_1e21_V_per_m2": -7.5, "asymmetry": 0.17, "Vzz_axis": "towards a neighbouring O", "isotope": "51V", "quadrupole_coupling_size_MHz": 9.43, "highest_NQR_line_MHz": 2.01}, "O1": {"Vzz_1e21_V_per_m2": 1.25, "asymmetry": 0.79, "isotope": "17O", "quadrupole_coupling_size_MHz": 0.775, "highest_NQR_line_MHz": 0.212}, "O2": {"Vzz_1e21_V_per_m2": -2.76, "asymmetry": 0.56, "isotope": "17O", "quadrupole_coupling_size_MHz": 1.71, "highest_NQR_line_MHz": 0.485}, "O3": {"Vzz_1e21_V_per_m2": -2.56, "asymmetry": 0.89, "isotope": "17O", "quadrupole_coupling_size_MHz": 1.58, "highest_NQR_line_MHz": 0.426}, "O4": {"Vzz_1e21_V_per_m2": 2.9, "asymmetry": 0.63, "isotope": "17O", "quadrupole_coupling_size_MHz": 1.8, "highest_NQR_line_MHz": 0.506}, "O5": {"Vzz_1e21_V_per_m2": 2.81, "asymmetry": 0.54, "isotope": "17O", "quadrupole_coupling_size_MHz": 1.74, "highest_NQR_line_MHz": 0.496}, "O6": {"Vzz_1e21_V_per_m2": -3.2, "asymmetry": 0.61, "isotope": "17O", "quadrupole_coupling_size_MHz": 1.98, "highest_NQR_line_MHz": 0.559}, "O7": {"Vzz_1e21_V_per_m2": 2.52, "asymmetry": 0.54, "isotope": "17O", "quadrupole_coupling_size_MHz": 1.56, "highest_NQR_line_MHz": 0.444}, "O8": {"Vzz_1e21_V_per_m2": -2.44, "asymmetry": 0.48, "isotope": "17O", "quadrupole_coupling_size_MHz": 1.51, "highest_NQR_line_MHz": 0.435}, "O9": {"Vzz_1e21_V_per_m2": -2.53, "asymmetry": 0.69, "isotope": "17O", "quadrupole_coupling_size_MHz": 1.57, "highest_NQR_line_MHz": 0.437}, "O10": {"Vzz_1e21_V_per_m2": -2.2, "asymmetry": 0.76, "isotope": "17O", "quadrupole_coupling_size_MHz": 1.36, "highest_NQR_line_MHz": 0.374}, "O11": {"Vzz_1e21_V_per_m2": -1.39, "asymmetry": 0.93, "isotope": "17O", "quadrupole_coupling_size_MHz": 0.861, "highest_NQR_line_MHz": 0.23}, "O12": {"Vzz_1e21_V_per_m2": 1.41, "asymmetry": 0.7, "isotope": "17O", "quadrupole_coupling_size_MHz": 0.872, "highest_NQR_line_MHz": 0.242}, "O13": {"Vzz_1e21_V_per_m2": 2.82, "asymmetry": 0.51, "isotope": "17O", "quadrupole_coupling_size_MHz": 1.74, "highest_NQR_line_MHz": 0.5}, "O14": {"Vzz_1e21_V_per_m2": 2.43, "asymmetry": 0.38, "isotope": "17O", "quadrupole_coupling_size_MHz": 1.5, "highest_NQR_line_MHz": 0.439}, "O15": {"Vzz_1e21_V_per_m2": -2.71, "asymmetry": 0.91, "isotope": "17O", "quadrupole_coupling_size_MHz": 1.68, "highest_NQR_line_MHz": 0.451}, "O16": {"Vzz_1e21_V_per_m2": -2.21, "asymmetry": 0.77, "isotope": "17O", "quadrupole_coupling_size_MHz": 1.37, "highest_NQR_line_MHz": 0.376}}}, "structure": {"cell": {"a": 5.827, "b": 5.863, "c": 9.529, "alpha": 89.83, "beta": 90.05, "gamma": 119.71}, "sites": [["Li", "1a", 0, 0, 0], ["Li", "1a", 0.0098, 0.0135, 0.5037], ["Li", "1a", 0.3348, 0.6718, 0.4005], ["Li", "1a", 0.6707, 0.3474, 0.9012], ["Fe", "1a", 0.338, 0.6767, 1.0004], ["Fe", "1a", 0.6779, 0.3523, 0.5008], ["Ti", "1a", 0.1697, 0.3502, 0.7296], ["Ti", "1a", 0.3437, 0.1796, 0.2239], ["Ti", "1a", 0.8351, 0.1793, 0.2233], ["V", "1a", 0.1947, 0.8517, 0.7177], ["V", "1a", 0.6614, 0.8397, 0.7136], ["V", "1a", 0.8331, 0.667, 0.2158], ["O", "1a", 0.0068, 0.0138, 0.3192], ["O", "1a", 0.0107, 0.0124, 0.816], ["O", "1a", 0.0393, 0.5272, 0.8419], ["O", "1a", 0.1644, 0.3301, 0.1063], ["O", "1a", 0.1646, 0.8419, 0.1082], ["O", "1a", 0.3226, 0.6618, 0.605], ["O", "1a", 0.3356, 0.1723, 0.6084], ["O", "1a", 0.479, 0.9746, 0.841], ["O", "1a", 0.4846, 0.5297, 0.8422], ["O", "1a", 0.5168, 0.4827, 0.3431], ["O", "1a", 0.5205, 0.0408, 0.3402], ["O", "1a", 0.6598, 0.3214, 0.1074], ["O", "1a", 0.6769, 0.8427, 0.1075], ["O", "1a", 0.8377, 0.1702, 0.6083], ["O", "1a", 0.849, 0.6901, 0.6102], ["O", "1a", 0.9651, 0.4822, 0.3427]], "relaxed_in": "r²SCAN+U (U = 2.5 eV on Fe, 1.4 eV on Ti and 1 eV on V)", "starting_structure": "a calculated one from the Materials Project"}, "ground_state": {"method": "r²SCAN+U", "program": "dft", "energy_above_hull_meV_per_atom": 37, "magnetic_order": "ferrimagnetic", "kind_of_order_is_decided_in_this_method": false}, "notes_on_the_results": {"notes": ["By Löwdin's projections, V1's d orbitals hold 3.20 electrons, and dxy + dx²−y² − (dxz + dyz)/2 − dz² is +0.54, with z along the axis of Vzz; V2's d orbitals hold 3.27 electrons, and dxy + dx²−y² − (dxz + dyz)/2 − dz² is −0.50, with z along the axis of Vzz; V3's d orbitals hold 3.31 electrons, and dxy + dx²−y² − (dxz + dyz)/2 − dz² is −0.62, with z along the axis of Vzz. These counts move charge from anions to cations, so they compare only between sites with like neighbours, and to about 0.03 electron. A positive imbalance makes Vzz more positive, but uneven p orbitals, which aren't counted, often outweigh it.", "Where the asymmetry is near 1, Vzz's sign and axis say little.", "The remaining notes are on the crystal's structure and ground state.", "The crystal's structure is within 0.1 Å of space group Cm.", "The magnetic order is undecided, since the lowest states are too close to rank with confidence.", "The electrons with a U may settle in several states, and this is the lowest that a search found in this cell."]}, "run_times": {"this_property": ["r²SCAN+U single point with electric field gradients (28 atoms, 168 k-points, spin-polarised): 1.7 min on 16 vCPUs (AMD EPYC).", "r²SCAN+U single point (28 atoms, 168 k-points, spin-polarised): 4.9 min on 16 vCPUs (Intel Xeon).", "Together these used 1.8 vCPU-hours."]}}